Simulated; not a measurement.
{"material": "amorphous Si₆₁La₃₀B₉ oxide", "nominal_atomic_percent": {"B": 3.21, "La": 10.7, "O": 64.35, "Si": 21.75}, "how_its_cells_were_made": "The learned potential PET-MAD-S 1.6 cooled 6 melts of about 101 atoms (starting temperature 3700 to 4500 K) at 100 to 120 K/ps, with its pressure corrected to DFT's, to 45% of their starting temperature, and then to 300 K in a few ps. VASP, in r²SCAN+rVV10 without spin, then relaxed each glass's atoms and volume at 0 K. Springs kept the hot anions from pairing. So fast a quench leaves more disorder than a real glass has, and the composition may really crystallise or unmix.", "cell": "Number 6 of 6. One cell's values scatter about the glass's.", "atoms_in_the_cell": {"B": 3, "La": 11, "O": 65, "Si": 22}, "structure": {"method": "A learned potential's quench, last relaxed in r²SCAN+rVV10 by our DFT code.", "cubic_cell_side_angstrom": 11.089, "positions_angstrom": {"B": [[9.88, 5.51, 9.59], [7.57, 4.07, 3.6], [8.92, 9.0, 9.76]], "La": [[10.39, 5.09, 2.97], [1.8, 7.51, 4.36], [4.45, 4.71, 10.31], [10.45, 7.9, 6.79], [6.6, 7.37, 8.36], [6.03, 2.46, 6.49], [8.43, 1.34, 3.12], [4.44, 9.99, 7.17], [9.92, 0.52, 7.81], [4.5, 2.92, 2.92], [8.07, 7.79, 3.24]], "O": [[2.3, 5.9, 0.18], [7.52, 3.86, 11.04], [8.71, 3.01, 8.72], [4.07, 4.95, 1.67], [4.94, 2.61, 0.49], [3.8, 6.53, 8.93], [1.6, 10.65, 10.5], [10.23, 5.17, 8.27], [3.29, 7.49, 2.22], [5.96, 0.82, 2.93], [1.53, 0.09, 3.3], [0.51, 1.08, 5.57], [10.32, 3.03, 4.2], [9.19, 9.78, 6.22], [4.01, 2.96, 5.36], [2.03, 7.45, 6.75], [3.49, 5.08, 6.75], [10.7, 10.26, 0.88], [6.68, 9.6, 6.97], [1.54, 5.72, 2.67], [8.35, 3.67, 2.61], [9.2, 8.43, 10.98], [4.59, 9.55, 3.35], [2.5, 2.9, 7.62], [10.72, 6.56, 4.74], [0.76, 9.51, 5.17], [4.53, 9.0, 0.7], [5.54, 9.13, 9.31], [3.02, 2.11, 9.98], [3.9, 6.32, 4.51], [6.06, 7.63, 2.42], [5.01, 0.2, 5.31], [5.97, 5.34, 6.13], [4.56, 1.26, 7.87], [1.18, 6.87, 9.04], [8.36, 6.05, 1.43], [6.27, 6.15, 10.64], [6.66, 3.29, 4.23], [3.23, 0.94, 1.44], [0.67, 7.91, 0.32], [7.83, 5.38, 4.16], [8.83, 8.24, 8.66], [8.66, 0.88, 0.94], [1.42, 3.75, 5.49], [10.01, 11.0, 3.8], [10.68, 1.06, 9.85], [7.8, 0.86, 6.17], [7.12, 10.02, 4.36], [10.45, 2.9, 6.86], [0.21, 9.72, 8.33], [8.65, 10.37, 9.69], [8.28, 4.35, 6.54], [2.2, 2.68, 3.01], [4.81, 7.56, 6.71], [0.7, 1.48, 1.14], [2.22, 0.29, 8.09], [2.73, 8.95, 8.77], [7.2, 1.39, 9.88], [10.15, 8.08, 2.36], [8.05, 7.02, 6.18], [10.81, 5.53, 10.61], [6.75, 10.29, 0.32], [8.58, 5.76, 9.8], [4.52, 0.12, 10.4], [6.12, 3.58, 8.78]], "Si": [[4.68, 8.39, 2.18], [5.34, 9.86, 10.72], [0.19, 2.69, 5.41], [7.54, 5.58, 5.76], [7.33, 2.99, 9.68], [3.1, 1.64, 8.41], [9.43, 3.92, 7.59], [0.38, 10.89, 4.44], [7.87, 0.23, 10.83], [0.98, 6.57, 10.6], [7.69, 10.32, 5.96], [5.59, 10.72, 3.93], [3.96, 1.42, 0.07], [2.86, 3.68, 6.23], [2.57, 7.34, 8.28], [2.84, 5.97, 1.78], [0.28, 0.37, 0.02], [1.84, 1.32, 2.28], [1.61, 10.12, 8.98], [10.45, 8.69, 0.91], [7.67, 5.52, 0.1], [4.48, 6.16, 5.97]]}}, "density": {"method": "The volume that VASP's r²SCAN+rVV10 gave after the learned potential's quench.", "known_error": "It was 4% from the measured density (root mean square) in 45 oxide glasses and dense films.", "g_per_cm3": 3.92}, "thermal_conductivity": {"method": "Calculated by the harmonic theory of Allen and Feldman, in r²SCAN+rVV10 without spin, by our plane-wave PAW DFT code. That relaxed the cell's atoms again at its volume, to 0.003 eV/Å, and found its force constants by perturbation theory, at 500 eV and Γ. They were interpolated to 4×4×4 wavevectors, with the long-ranged forces of the Born charges. A mode's diffusivity sums its couplings to the others by the heat flux, and we gave that sum's delta function a Gaussian's standard deviation of 1.3 meV, which is four spacings of the lower half of the modes. The modes have Bose–Einstein statistics, and the structure is frozen at every temperature. Anharmonicity, the long free paths of sound waves, any electrons' heat and a film's interfaces are left out.", "known_error": "It usually reads low, and it failed its check on films. For about 55 bulk oxide glasses at room temperature, it gave a median 0.8 of the measured value, and 0.65 to 1.1 for eight in ten. About a quarter of those were measured as diffusivities, which we multiplied by our own heat capacities. For 19 oxide and nitride films the median was 0.8 too, but that range was 0.5 to 1.6, and it predicted the changes between one laboratory's films no better than assuming none. In–Zn and In–Ga–Zn oxides read 0.45 to 0.75, and no oxide of Hf or Zr could be checked. Other temperatures are nearly unchecked, and the cold values can be much lower still, as Si₃N₄'s was at 100 K.", "at_300_k_w_per_m_k": 0.678, "along_x_y_and_z_at_300_k_w_per_m_k": [0.679, 0.651, 0.704], "by_temperature_w_per_m_k": {"100 K": 0.353, "150 K": 0.479, "200 K": 0.567, "250 K": 0.631, "300 K": 0.678, "400 K": 0.743, "500 K": 0.784, "600 K": 0.81}}, "dielectric_response": {"method": "Perturbation theory in r²SCAN+rVV10 by our DFT code, on a shifted 2×2×2 mesh, with the ions' part from the harmonic modes at Γ. One soft mode can dominate that part in a cell.", "known_error": "These weren't themselves checked against measurements. In 356 oxide cells both constants were a median 2% above those of a method in VASP, whose static constant erred by about 25% against measured oxides. That one was 1.6 to 1.8 times too high for five of nine films with much La or Zr, and only 0.4 to 0.6 of the four highest measured constants, those of Nb₂O₅, SrTa₂O₆, LaLuO₃ and a bismuth borate.", "electronic_dielectric_constant": 2.95, "static_dielectric_constant": 9.9, "mean_born_charges_e": {"B": 2.17, "La": 3.96, "O": -1.89, "Si": 3.31}}, "run_times": ["r²SCAN+rVV10 relaxation, perturbation theory with a field and Allen–Feldman sums in our DFT code (101 atoms): 498 s on 16 vCPUs (AMD EPYC)."]}